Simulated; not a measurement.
{"formula": "Cs2Ru(NO)(C2O4)Cl3", "space_group": "P-1", "property": "electric field gradients and quadrupole couplings", "method": {"name": "r²SCAN", "program": "dft", "known_error": "In our tests on 74 crystals, 83 quadrupole couplings of various elements lay typically 10% from the measured ones, and within 25% four times in five, though small ones can be far off."}, "notes": ["The gradients are for atoms at rest. Vzz is the tensor's principal value of largest size. A coupling is the size of eQVzz/h, for the isotope's tabulated quadrupole moment Q (Stone, IAEA, INDC(NDS)-0833, 2021). A site's number counts its element's sites in the structure's order.", "The remaining notes are on the crystal's structure and ground state.", "The gap in r²SCAN is typically 20 to 30% too narrow, by our tests."], "values": {"sites": {"Cs1": {"Vzz_1e21_V_per_m2": 3.18, "asymmetry": 0.74, "isotope": "133Cs", "quadrupole_coupling_size_MHz": 0.264, "highest_NQR_line_MHz": 0.053}, "Cs2": {"Vzz_1e21_V_per_m2": -4.61, "asymmetry": 0.2, "isotope": "133Cs", "quadrupole_coupling_size_MHz": 0.383, "highest_NQR_line_MHz": 0.082}, "Ru": {"Vzz_1e21_V_per_m2": 3.31, "asymmetry": 0.64, "isotope": "101Ru", "quadrupole_coupling_size_MHz": 36.8, "highest_NQR_line_MHz": 10.3}, "C1": {"Vzz_1e21_V_per_m2": 3.42, "asymmetry": 0.61}, "C2": {"Vzz_1e21_V_per_m2": 3.38, "asymmetry": 0.64}, "O1": {"Vzz_1e21_V_per_m2": -14.1, "asymmetry": 0.12, "isotope": "17O", "quadrupole_coupling_size_MHz": 8.75, "highest_NQR_line_MHz": 2.62}, "O2": {"Vzz_1e21_V_per_m2": 10.3, "asymmetry": 0.31, "isotope": "17O", "quadrupole_coupling_size_MHz": 6.41, "highest_NQR_line_MHz": 1.89}, "O3": {"Vzz_1e21_V_per_m2": -14.6, "asymmetry": 0.01, "isotope": "17O", "quadrupole_coupling_size_MHz": 9.04, "highest_NQR_line_MHz": 2.71}, "O4": {"Vzz_1e21_V_per_m2": 10.4, "asymmetry": 0.3, "isotope": "17O", "quadrupole_coupling_size_MHz": 6.46, "highest_NQR_line_MHz": 1.91}, "O5": {"Vzz_1e21_V_per_m2": 8.4, "asymmetry": 0.08, "isotope": "17O", "quadrupole_coupling_size_MHz": 5.2, "highest_NQR_line_MHz": 1.56}, "N": {"Vzz_1e21_V_per_m2": -2.73, "asymmetry": 0.14, "isotope": "14N", "quadrupole_coupling_size_MHz": 1.35, "highest_NQR_line_MHz": 1.06}, "Cl1": {"Vzz_1e21_V_per_m2": 18.5, "asymmetry": 0.12, "Vzz_axis": "towards a neighbouring Ru", "isotope": "35Cl", "quadrupole_coupling_size_MHz": 36.5, "highest_NQR_line_MHz": 18.3}, "Cl2": {"Vzz_1e21_V_per_m2": 20.0, "asymmetry": 0.08, "Vzz_axis": "towards a neighbouring Ru", "isotope": "35Cl", "quadrupole_coupling_size_MHz": 39.6, "highest_NQR_line_MHz": 19.8}, "Cl3": {"Vzz_1e21_V_per_m2": 18.6, "asymmetry": 0.01, "Vzz_axis": "towards a neighbouring Ru", "isotope": "35Cl", "quadrupole_coupling_size_MHz": 36.8, "highest_NQR_line_MHz": 18.4}}}, "structure": {"cell": {"a": 6.938, "b": 7.376, "c": 12.84, "alpha": 87.81, "beta": 80.33, "gamma": 67.52}, "sites": [["Cs", "2i", 0.0676, 0.1687, 0.1447], ["Cs", "2i", 0.1865, 0.6464, 0.4145], ["Ru", "2i", 0.3081, 0.1943, 0.7937], ["C", "2i", 0.3812, 0.0769, 0.3599], ["C", "2i", 0.4034, 0.9217, 0.6237], ["O", "2i", 0.2141, 0.1931, 0.4073], ["O", "2i", 0.2414, 0.0427, 0.6864], ["O", "2i", 0.3941, 0.8141, 0.5569], ["O", "2i", 0.3948, 0.9447, 0.2922], ["O", "2i", 0.4356, 0.4219, 0.9233], ["N", "2i", 0.3813, 0.3263, 0.8763], ["Cl", "2i", 0.0552, 0.6805, 0.1288], ["Cl", "2i", 0.2449, 0.4538, 0.672], ["Cl", "2i", 0.3786, 0.908, 0.8979]], "relaxed_in": "r²SCAN", "starting_structure": "a measured one from the Crystallography Open Database"}, "ground_state": {"method": "r²SCAN", "program": "dft", "energy_above_hull_meV_per_atom": 107, "magnetic_order": "none"}, "notes_on_the_results": {"notes": ["By Löwdin's projections, Cl1's p orbital along the axis of Vzz holds 1.62 electrons, and the two across it 1.91 each on average; Cl2's p orbital along the axis of Vzz holds 1.58 electrons, and the two across it 1.91 each on average; Cl3's p orbital along the axis of Vzz holds 1.62 electrons, and the two across it 1.91 each on average. These counts move charge from anions to cations, so they compare only between sites with like neighbours, and to about 0.03 electron. In our tests such counts followed large changes of a gradient, but not always those of about 10%."]}, "run_times": {"this_property": ["r²SCAN single point with electric field gradients (28 atoms, 80 k-points): 29 s on 16 vCPUs (AMD EPYC).", "r²SCAN single point (28 atoms, 80 k-points): 32 s on 16 vCPUs (AMD EPYC).", "Together these used 16 vCPU-minutes."]}}